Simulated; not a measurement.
{"formula": "Cs4SnO4", "space_group": "P2_1/c", "property": "relaxed structure and formation energy", "method": {"name": "r²SCAN+rVV10", "program": "dft"}, "notes": ["The values with spin–orbit coupling rest on a further run, with no atom moved. All the others leave it out.", "The hull is built from a list of measured and predicted phases of these elements, in the same method. Most of those were relaxed by a learned potential and then loosely by DFT, which in a few left the potential's cell as it was.", "A label such as Cs1 counts that element's sites, in the structure's order.", "The formation energy is relative to bcc Cs, grey Sn and O₂ molecules.", "The gap in r²SCAN+rVV10 is typically 20 to 30% too narrow, by our tests."], "values": {"formation_energy_eV_per_atom": -1.696, "energy_above_hull_meV_per_atom": 0, "cohesive_energy_eV_per_atom": 3.69, "band_gap_eV": 3.18, "gap_is_direct": true, "least_direct_gap_eV": 3.18, "density_g_per_cm3": 5.23, "volume_Å3_per_atom": 25.2, "magnetic_order": "none", "formation_energy_with_spin_orbit_eV_per_atom": -1.696, "band_gap_with_spin_orbit_eV": 3.18, "least_direct_gap_with_spin_orbit_eV": 3.18, "dimensions_of_bonding": 3, "is_polar": false, "nearest_neighbours_Å": {"Sn–O": 1.97, "Cs–O": 2.82}, "neighbours": {"Cs1": "7 O at 2.92 to 3.79 Å and 3 Sn (1 at 3.76, 1 at 3.77 and 1 at 3.81 Å) [1 more O at 4.39 Å]", "Cs2": "5 O (4 at 2.85 to 3.06 and 1 at 3.43 Å) [distorted CsO₅ square pyramid; 1 more O at 4.05 Å]", "Cs3": "5 O (4 at 2.82 to 2.99 and 1 at 3.78 Å) and 2 Cs at 3.73 and 3.74 Å", "Cs4": "5 O at 3.06 to 3.10 Å", "Sn": "4 O (2 at 1.97 and 2 at 1.98 Å) [SnO₄ tetrahedron]", "O1": "1 Sn at 1.97 Å and 5 Cs at 2.85 to 3.37 Å", "O2": "1 Sn at 1.97 Å and 5 Cs (4 at 2.89 to 3.11 and 1 at 3.60 Å)", "O3 and O4": "1 Sn at 1.98 Å and 6 Cs at 2.82 to 3.79 Å"}, "shortest_distances_of_other_pairs_Å": {"Cs–Sn": 3.61}, "lowest_mixture_of_other_formulas": [{"formula": "Cs2SnO3", "space_group": "Cmcm", "share_of_atoms": 0.667, "formation_energy_eV_per_atom": -1.835, "structure_is_from": "the Materials Project"}, {"formula": "Cs2O", "space_group": "R-3m", "share_of_atoms": 0.333, "formation_energy_eV_per_atom": -1.195, "structure_is_from": "the Materials Project"}], "energy_above_that_mixture_meV_per_atom": -75}, "measured": ["Measured at an unlisted temperature: a = 11.808 Å, b = 7.282 Å, c = 11.667 Å and β = 111.79° (Bernet and Hoppe, Zeitschrift für anorganische und allgemeine Chemie 587, 145, 1990; COD 1539719). The relaxed volume is 2.6% smaller. In the measured cell, the relaxed fractional coordinates put every atom within 0.17 Å of its measured place.", "Measured: volume 25.88 Å³/atom (diffraction)."], "structure": {"cell": {"a": 11.756, "b": 7.211, "c": 11.526, "beta": 111.82}, "sites": [["Cs", "4e", 0.068, 0.078, 0.2108], ["Cs", "4e", 0.1549, 0.6171, 0.0744], ["Cs", "4e", 0.3753, 0.6722, 0.8933], ["Cs", "4e", 0.4184, 0.1767, 0.7869], ["Sn", "4e", 0.2387, 0.1208, 0.9885], ["O", "4e", 0.0812, 0.2251, 0.9802], ["O", "4e", 0.2068, 0.5171, 0.3315], ["O", "4e", 0.3166, 0.5368, 0.6379], ["O", "4e", 0.3508, 0.1692, 0.5005]], "relaxed_in": "r²SCAN+rVV10", "before_relaxation": {"source": "a measured one from the Crystallography Open Database", "space_group": "P2_1/c", "cell": {"a": 11.808, "b": 7.282, "c": 11.667, "beta": 111.79}, "sites": [["Cs", "4e", 0.0633, 0.0892, 0.2042], ["Cs", "4e", 0.1551, 0.6165, 0.0827], ["Cs", "4e", 0.369, 0.6618, 0.8928], ["Cs", "4e", 0.4257, 0.1715, 0.7925], ["Sn", "4e", 0.2416, 0.1246, 0.9917], ["O", "4e", 0.0861, 0.2329, 0.9749], ["O", "4e", 0.2158, 0.5118, 0.3396], ["O", "4e", 0.3062, 0.5302, 0.6384], ["O", "4e", 0.3624, 0.1799, 0.5108]]}}, "notes_on_the_results": {"notes": ["DFT reaches this structure both by itself and after a learned potential has taken the relaxation's first steps. No distortion of lower symmetry was looked for, except any that an order of spins or orbitals brings, so the crystal may be unstable against one.", "An estimate puts this formula's other structure higher. It rests on a stored DFT result in the DFT code's r²SCAN, shifted by a fit to the scale of the DFT code's r²SCAN+rVV10. Only the shift depends on a structure that a learned potential relaxed. The nearest is in space group P-1, and is estimated to lie about 5 meV per atom higher.", "The relaxed crystal is itself among the listed phases, one from the Materials Project, and the Materials Project or the COD lists a sample in its space group.", "No moments survive from a start with parallel spins.", "The band gap is direct, at Γ. The valence bands are as high at the zone-boundary point k = (0, 0.5, 0.5), to within 0.01 eV. Here k is in the reciprocal axes of the conventional cell."], "on_the_method": {"known_error": "On compounds with a large volume per atom in our tests, it missed measured formation enthalpies by 0.06 eV per atom and volumes by 1.7% on average. Its competing phases and elements may have used any of our builds. Put on one zero, their energies agreed within 0.13 meV per atom in nine of ten, but about one magnetic run in fifty ended in another state."}}, "run_times": {"relaxation_and_ground_state": ["The learned potential PET-MAD, first guess at the structure, which DFT may not use (36 atoms): 21 s on 4 vCPUs (AMD EPYC).", "r²SCAN+rVV10 single point, 3 runs (36 atoms): from 14 s (12 k-points, spin-polarised) to 19 s (48 k-points) on 16 vCPUs (AMD EPYC), summing to 48 s.", "r²SCAN+rVV10 single point (36 atoms, 9 k-points): 19 s on 4 vCPUs (AMD EPYC).", "r²SCAN+rVV10 relaxation, 2 runs (36 atoms): 12 s (9 k-points, 4 steps) and 17 s (12 k-points, 5 steps) on 16 vCPUs (AMD EPYC).", "r²SCAN+rVV10 single point with band energies, 2 runs (36 atoms, 12 k-points): 19 s (bands at 22 k-points) and 32 s (bands at 50 k-points) on 16 vCPUs (AMD EPYC).", "r²SCAN+rVV10+SOC single point with band energies (36 atoms, 9 k-points, bands at 11 k-points): 45 s on 16 vCPUs (AMD EPYC).", "Together these used 49 vCPU-minutes."]}}